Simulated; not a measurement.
{"formula": "MgRu2Ga2", "space_group": "P4/mbm", "property": "electric field gradients and quadrupole couplings", "method": {"name": "r²SCAN", "program": "dft", "known_error": "In our tests on 74 crystals, 83 quadrupole couplings of various elements lay typically 10% from the measured ones, and within 25% four times in five, though small ones can be far off."}, "notes": ["The gradients are for atoms at rest. Vzz is the tensor's principal value of largest size. A coupling is the size of eQVzz/h, for the isotope's tabulated quadrupole moment Q (Stone, IAEA, INDC(NDS)-0833, 2021)."], "caution": "Some of these results are doubtful; see the notes after them.", "structure": {"cell": {"a": 6.911, "c": 3.076}, "sites": [["Mg", "2a", 0, 0, 0], ["Ru", "4h", 0.1606, 0.6606, 0.5], ["Ga", "4g", 0.3653, 0.8653, 0]], "relaxed_in": "r²SCAN", "starting_structure": "a calculated one from the Open Quantum Materials Database"}, "values": {"sites": {"Mg": {"Vzz_1e21_V_per_m2": 0.45, "asymmetry": 0.0, "isotope": "25Mg", "quadrupole_coupling_size_MHz": 2.16, "highest_NQR_line_MHz": 0.647}, "Ru": {"Vzz_1e21_V_per_m2": -2.85, "asymmetry": 0.02, "isotope": "101Ru", "quadrupole_coupling_size_MHz": 31.7, "highest_NQR_line_MHz": 9.51}, "Ga": {"Vzz_1e21_V_per_m2": -1.13, "asymmetry": 0.16, "Vzz_axis": "at right angles to c (towards a neighbouring Ga)", "isotope": "69Ga", "quadrupole_coupling_size_MHz": 4.69, "highest_NQR_line_MHz": 2.35}}}, "ground_state": {"method": "r²SCAN", "program": "dft", "energy_above_hull_meV_per_atom": 0, "magnetic_order": "none"}, "notes_on_the_results": {"notes": ["By Löwdin's projections, Ga's p orbital along the axis of Vzz holds 0.78 electrons, and the two across it 0.82 each on average. These counts move charge from anions to cations, so they compare only between sites with like neighbours, and to about 0.03 electron. In our tests an imbalance of under 0.2 electron followed the gradient poorly.", "At Mg and Ru, a coarser mesh of k-points may change the gradient by up to a quarter, or by 0.04 × 10²¹ V/m² where it is small."]}, "run_times": {"this_property": ["r²SCAN single point with electric field gradients (10 atoms, 2,592 k-points): 16 s on 16 vCPUs (AMD EPYC).", "r²SCAN single point with electric field gradients (10 atoms, 1,274 k-points): 27 s on 4 vCPUs (AMD EPYC).", "r²SCAN single point (10 atoms, 550 k-points): 18 s on 4 vCPUs (AMD EPYC).", "Together these used 7.3 vCPU-minutes."]}}